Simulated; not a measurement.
{"formula": "ScPtP", "space_group": "Pnma", "property": "plasma frequency and Fermi velocity", "method": {"name": "r²SCAN", "program": "The DFT code and BoltzTraP2 26.3.1", "known_error": "In our tests on 28 metals, its plasma frequencies missed the measured ones by 13% in the median and were mostly too high, most of all in the magnets Fe and FeSn, at 1.7 and 2.6 times the measured."}, "notes": ["BoltzTraP2 interpolated the bands from 1260 irreducible k-points. The sums over the Fermi surface are at 300 K, without spin–orbit coupling. The plasma frequency is Drude's, unscreened. All electrons are taken to have one mean free path λ, which isn't calculated. Correlations that make electrons heavier are left out."], "caution": "Some of these results are doubtful; see the notes after them.", "structure": {"cell": {"a": 6.675, "b": 3.829, "c": 7.412}, "sites": [["Sc", "4c", 0.032, 0.25, 0.1817], ["Pt", "4c", 0.1557, 0.25, 0.5596], ["P", "4c", 0.2424, 0.25, 0.8742]], "relaxed_in": "r²SCAN", "starting_structure": "a calculated one from the Materials Project"}, "values": {"plasma_frequency_eV": 1.11, "rms_fermi_velocity_1e5_m_per_s": 3.81, "resistivity_times_mean_free_path_1e-16_ohm_m2": 158, "lowest_plasma_frequency_eV": 1.03, "highest_plasma_frequency_eV": 1.22, "resistivity_times_mean_free_path_along_best_axis_1e-16_ohm_m2": 124, "resistivity_times_mean_free_path_along_worst_axis_1e-16_ohm_m2": 186}, "ground_state": {"method": "r²SCAN", "program": "dft", "energy_above_hull_meV_per_atom": 0, "magnetic_order": "none"}, "notes_on_the_results": {"notes": ["The plasma frequency is 1.22 eV along b, 1.08 along c and 1.03 along a, with a root mean square of 1.11.", "The resistivity times λ is 124 × 10⁻¹⁶ Ω m² along b, 180 along c and 186 along a, with a harmonic mean of 158.", "In this method it has few carriers, whose number rests on a slight overlap of the bands, so these figures are only rough.", "The remaining notes are on the crystal's structure and ground state.", "Learned potentials relaxed some other structures of this formula and put them higher, and DFT didn't calculate them, so one may still be lower."]}, "run_times": {"this_property": ["r²SCAN single point with band energies, 7 runs (12 atoms, 250 k-points): from 11 s (bands at 81 k-points) to 59 s (bands at 1,260 k-points) on 16 vCPUs (AMD EPYC), summing to 2.7 min.", "BoltzTraP2, band interpolation and Boltzmann transport, 4 runs (12 atoms): from 3 s (5 bands, 81 irreducible k-points) to 10 s (6 bands, 1,260 irreducible k-points) on 4 vCPUs (AMD EPYC), summing to 20 s.", "Together these used 44 vCPU-minutes."]}}